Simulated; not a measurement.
{"formula": "Zn5Al", "space_group": "C2/m", "property": "relaxed structure and formation energy", "method": {"name": "r²SCAN", "program": "dft", "known_error": "On alloys and other crystals with few anions or none in our tests, it missed measured formation enthalpies by 0.05 eV per atom and volumes by 1.5% on average. Its competing phases and elements may have used any of our builds. Put on one zero, their energies agreed within 0.13 meV per atom in nine of ten, but about one magnetic run in fifty ended in another state."}, "notes": ["The hull is built from a list of measured and predicted phases of these elements, in the same method. Most of those were relaxed by a learned potential and then loosely by DFT, which in a few left the potential's cell as it was.", "The states at the Fermi level are averaged over about 0.1 eV.", "A label such as Zn1 counts that element's sites, in the structure's order.", "The formation energy is relative to hcp Zn and fcc Al."], "caution": "Some of these results are doubtful; see the notes after them.", "values": {"formation_energy_eV_per_atom": 0.034, "energy_above_hull_meV_per_atom": 34, "cohesive_energy_eV_per_atom": 1.79, "band_gap_eV": 0.0, "states_at_fermi_level_per_eV_per_atom": 0.28, "unenhanced_sommerfeld_coefficient_mJ_per_K2_per_mol_of_atoms": 0.67, "density_g_per_cm3": 6.67, "volume_Å3_per_atom": 14.67, "magnetic_order": "none", "dimensions_of_bonding": 3, "is_polar": false, "nearest_neighbours_Å": {"Zn–Zn": 2.71, "Zn–Al": 2.73}, "neighbours": {"Zn1": "12 Zn (4 at 2.71, 2 at 2.74 and 6 at 2.76 Å) [cuboctahedron]", "Zn2": "9 Zn at 2.72 to 2.80 Å and 3 Al (1 at 2.73 and 2 at 2.75 Å) [cuboctahedron]", "Zn3": "10 Zn at 2.71 to 2.76 Å and 2 Al at 2.78 Å [cuboctahedron]", "Al": "10 Zn (2 at 2.73, 4 at 2.75 and 4 at 2.78 Å) and 2 Al at 2.76 Å [cuboctahedron]"}, "lowest_mixture_of_other_formulas": [{"formula": "Zn", "share_of_atoms": 0.833}, {"formula": "Al", "share_of_atoms": 0.167}], "energy_above_that_mixture_meV_per_atom": 34}, "structure": {"cell": {"a": 8.99, "b": 2.761, "c": 7.779, "beta": 114.21}, "sites": [["Zn", "2a", 0, 0, 0], ["Zn", "4i", 0.3325, 0, 0.6696], ["Zn", "4i", 0.334, 0, 0.1647], ["Al", "2c", 0, 0, 0.5]], "relaxed_in": "r²SCAN", "before_relaxation": {"source": "a calculated one from the Alexandria database", "space_group": "C2/m", "cell": {"a": 9.955, "b": 2.648, "c": 7.698, "beta": 112.89}, "sites": [["Zn", "2a", 0, 0, 0], ["Zn", "4i", 0.3299, 0, 0.6652], ["Zn", "4i", 0.3337, 0, 0.166], ["Al", "2c", 0, 0, 0.5]]}}, "notes_on_the_results": {"notes": ["DFT reaches this structure both by itself and after a learned potential has taken the relaxation's first steps. No distortion of lower symmetry was looked for, except any that an order of spins or orbitals brings, so the crystal may be unstable against one.", "Another structure of this formula, one from Alexandria in space group P4/mmm, lies 2 meV per atom below the crystal, which counts as a tie, and has nearly the same volume.", "No lower state came from starting with parallel spins."]}, "run_times": {"relaxation_and_ground_state": ["The learned potential PET-MAD, first guess at the structure, which DFT may not use (6 atoms): 13 s on 4 vCPUs (AMD EPYC).", "r²SCAN single point, 6 runs (6 atoms): from 8 s (392 k-points, light settings) to 18 s (972 k-points) on 4 vCPUs, summing to 73 s.", "r²SCAN relaxation, 4 runs (6 atoms): from 4 s (432 k-points, 2 steps) to 16 s (972 k-points, 8 steps) on 16 vCPUs (AMD EPYC), summing to 49 s.", "r²SCAN relaxation (6 atoms, 180 k-points, 8 steps): 15 s on 4 vCPUs (AMD EPYC).", "r²SCAN single point with band energies (6 atoms, 576 k-points, bands at 614 k-points): 7 s on 16 vCPUs (AMD EPYC).", "Together these used 22 vCPU-minutes."]}}